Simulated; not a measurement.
{"formula": "Ta5Ru6Sn", "space_group": "P2/m", "property": "relaxed structure and formation energy", "method": {"name": "r²SCAN", "program": "dft", "known_error": "On alloys and other crystals with few anions or none in our tests, it missed measured formation enthalpies by 0.05 eV per atom and volumes by 1.5% on average. Its competing phases and elements may have used any of our builds. Put on one zero, their energies agreed within 0.13 meV per atom in nine of ten, but about one magnetic run in fifty ended in another state."}, "notes": ["A learned potential took the relaxation's first steps, and DFT finished it. No distortion of lower symmetry was looked for, except any that an order of spins or orbitals brings, so the crystal may be unstable against one.", "The values with spin–orbit coupling rest on a further run, with no atom moved. All the others leave it out.", "The hull is built from a list of measured and predicted phases of these elements, in the same method. Most of those were relaxed by a learned potential and then loosely by DFT, which in a few left the potential's cell as it was.", "In our tests the cohesive energies of 22 transition metals missed by 0.4 eV per atom on average, and a compound carries its elements' errors in proportion.", "The states at the Fermi level are averaged over about 0.1 eV.", "A label such as Ta1 counts that element's sites, in the structure's order.", "The formation energy is relative to bcc Ta, hcp Ru and grey Sn.", "Our list of phases has no other structure of this formula, so none was compared.", "r²SCAN puts grey tin, the reference for Sn, about 0.1 eV per atom too far below white tin, the metal (against the real difference in Mehl et al., arXiv:2010.07168). So a metal's formation energy can be about 0.1 eV too high for each Sn atom, as our fit to measured intermetallics also finds, with a wide scatter. That changes its energy above the hull only where elemental Sn is a competing phase."], "structure": {"cell": {"a": 4.53, "b": 6.099, "c": 7.065, "beta": 103.75}, "sites": [["Ta", "1a", 0, 0, 0], ["Ta", "2m", 0.3538, 0, 0.6574], ["Ta", "2n", 0.3529, 0.5, 0.6585], ["Ru", "2j", 0.5, 0.2453, 0], ["Ru", "4o", 0.13, 0.2477, 0.3216], ["Sn", "1b", 0, 0.5, 0]], "relaxed_in": "r²SCAN", "before_relaxation": {"source": "a calculated one from the Alexandria database", "space_group": "P2/m", "cell": {"a": 4.558, "b": 6.133, "c": 7.113, "beta": 103.68}, "sites": [["Ta", "1a", 0, 0, 0], ["Ta", "2m", 0.3543, 0, 0.6584], ["Ta", "2n", 0.3511, 0.5, 0.6577], ["Ru", "2j", 0.5, 0.2454, 0], ["Ru", "4o", 0.1328, 0.2477, 0.3224], ["Sn", "1b", 0, 0.5, 0]]}}, "values": {"formation_energy_eV_per_atom": -0.371, "energy_above_hull_meV_per_atom": 42, "cohesive_energy_eV_per_atom": 7.11, "band_gap_eV": 0.0, "states_at_fermi_level_per_eV_per_atom": 0.54, "unenhanced_sommerfeld_coefficient_mJ_per_K2_per_mol_of_atoms": 1.28, "density_g_per_cm3": 14.28, "volume_Å3_per_atom": 15.8, "magnetic_order": "none", "formation_energy_with_spin_orbit_eV_per_atom": -0.378, "band_gap_with_spin_orbit_eV": 0.0, "states_at_fermi_level_with_spin_orbit_per_eV_per_atom": 0.54, "dimensions_of_bonding": 3, "is_polar": false, "nearest_neighbours_Å": {"Ta–Ru": 2.67, "Ru–Sn": 2.69}, "neighbours": {"Ta1": "8 Ru (4 at 2.67 and 4 at 2.71 Å), 2 Sn at 3.05 Å and 4 Ta (2 at 3.20 and 2 at 3.33 Å)", "Ta2": "8 Ru (2 at 2.69, 2 at 2.76 and 4 at 2.79 Å) and 6 Ta at 2.85 to 3.44 Å", "Ta3": "8 Ru (2 at 2.71, 2 at 2.78 and 4 at 2.81 Å), 4 Ta (1 at 2.86, 2 at 3.05 and 1 at 3.44 Å) and 2 Sn at 3.20 and 3.32 Å", "Ru1": "6 Ta (2 at 2.71, 2 at 2.79 and 2 at 2.81 Å), 2 Sn at 2.75 Å and 6 Ru at 2.99 to 3.20 Å", "Ru2": "7 Ta at 2.67 to 2.81 Å, 1 Sn at 2.69 Å and 5 Ru at 3.02 to 3.20 Å", "Sn": "8 Ru (4 at 2.69 and 4 at 2.75 Å) and 6 Ta (2 at 3.05, 2 at 3.20 and 2 at 3.32 Å)"}, "lowest_mixture_of_other_formulas": [{"formula": "TaRu", "space_group": "P2/m", "share_of_atoms": 0.542, "formation_energy_eV_per_atom": -0.429, "structure_is_from": "our own calculations"}, {"formula": "Ta2Ru3Sn2", "space_group": "R3m", "share_of_atoms": 0.292, "formation_energy_eV_per_atom": -0.39, "structure_is_from": "OQMD"}, {"formula": "Ta3Ru5", "space_group": "Pbam", "share_of_atoms": 0.167, "formation_energy_eV_per_atom": -0.401, "structure_is_by_analogy": true}], "energy_above_that_mixture_meV_per_atom": 42}, "notes_on_the_results": {"notes": ["The relaxed crystal is itself among the listed phases, one from Alexandria.", "No lower state came from starting with parallel or opposed spins."]}, "run_times": {"relaxation_and_ground_state": ["The learned potential PET-MAD, first guess at the structure, which DFT may not use (12 atoms): 10 s on 4 vCPUs (Intel Xeon).", "r²SCAN single point, 3 runs (12 atoms): from 15 s (200 k-points, light settings) to 21 s (54 k-points, spin-polarised) on 4 vCPUs (AMD EPYC), summing to 52 s.", "r²SCAN single point, 9 runs: from 11 s (12 atoms, 180 k-points, spin-polarised, light settings) to 29 s (24 atoms, 100 k-points, spin-polarised, light settings) on 16 vCPUs (AMD EPYC), summing to 2.5 min.", "r²SCAN relaxation, 2 runs (12 atoms): 20 s (192 k-points, 8 steps) and 26 s (504 k-points, 5 steps) on 16 vCPUs (AMD EPYC).", "r²SCAN single point with band energies (12 atoms, 270 k-points, bands at 348 k-points): 21 s on 16 vCPUs (AMD EPYC).", "r²SCAN single point with density of states (12 atoms, 112 k-points, 896-point k-mesh for the density of states): 14 s on 16 vCPUs (AMD EPYC).", "r²SCAN+SOC single point with density of states (12 atoms, 112 k-points, 896-point k-mesh for the density of states): 50 s on 16 vCPUs (AMD EPYC).", "Together these used 79 vCPU-minutes."]}}